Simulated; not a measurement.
{"title": "AsH₂C(CH₃)₃(g) → AsHC(CH₃)₃* + H*, at the two atoms of one dimer (bare As and bare As) on GaAs(001)-β2(2×4)", "sort": "dissociative adsorption", "process": "epitaxy on GaAs from the vapour, or its doping, pretreatment or contamination", "equation": "AsH₂C(CH₃)₃(g) → AsHC(CH₃)₃* + H*", "surface": "GaAs(001)-β2(2×4): two As dimers on top and one in a trench. It is clean. The site is the two atoms of one dimer (As and As), which are bare. That dimer is a top one. In the equation, * marks a group on the surface.", "molecules": ["tert-butylarsine"], "series": [{"series": "dissociative adsorption, as the reaction changes (crystal: GaAs; face: (001)-β2(2×4); cover of the other sites: none; at the two atoms of one dimer (bare As and bare As))", "what_changes": "the reaction", "here": "AsH₂C(CH₃)₃(g) → AsHC(CH₃)₃* + H*"}, {"series": "dissociative adsorption, as the face changes (reaction: AsH₂C(CH₃)₃(g) → AsHC(CH₃)₃* + H*; crystal: GaAs; cover of the other sites: none)", "what_changes": "the face", "here": "(001)-β2(2×4), at the two atoms of one dimer (bare As and bare As)"}, {"series": "dissociative adsorption, as the crystal changes (reaction: AsH₂C(CH₃)₃(g) → AsHC(CH₃)₃* + H*; face: (001)-β2(2×4); cover of the other sites: none; at the two atoms of one dimer (bare As and bare As))", "what_changes": "the crystal", "here": "GaAs"}, {"series": "dissociative adsorption, as the site changes (reaction: AsH₂C(CH₃)₃(g) → AsHC(CH₃)₃* + H*; crystal: GaAs; face: (001)-β2(2×4); cover of the other sites: none)", "what_changes": "the site", "here": "at the two atoms of one dimer (bare As and bare As)"}], "method": {"slab": "The slab has 7 atomic layers, and was built at the bulk's r²SCAN+rVV10 lattice constants. Its lowest two layers are held, as is the underside's ending of H on three dangling bonds in four. The top's reconstruction and cover were chosen, and weren't tested against others. For this record DFT relaxed all but the 56 held atoms of the slab's 124 (Ga₄₄As₅₆H₂₄), in a periodic cell of 15.97 by 15.97 Å at 90° (2.55 nm²) that is 27.5 Å high.", "dft": "Plane-wave PAW DFT in our DFT code, with a cutoff of 510 eV (around which the plane waves fade out), the single k-point (0.25, 0.25), Gaussian smearing of 0.02 eV and a dipole correction. Each gas is one molecule in a box, at the same cutoff. Structures were converged on r²SCAN+rVV10's own forces, to 0.03 eV/Å unless a doubt says otherwise, by our optimiser, in which a learned potential only chooses the next point. Each energy is then a single point with a search for lower electronic states, magnetic ones included. The values in HSE06-D3(BJ), rev-vdW-DF2, RPBE and ωB97M-V are such single points on r²SCAN+rVV10's structures, and not those methods' own minima or saddles. RPBE has no dispersion term, so can put a state that dispersion binds, as it does a large adsorbed molecule, far too high.", "search": "Paths were searched with the potential PET-MAD (PET-MAD-S 1.6, learned from r²SCAN without spin), with D3(BJ) added. From 2 choices of reacting atoms it relaxed 112 poses with the bonds half made, tried to climb from 19 of them to saddles, and drove the bonds from 10 other starts, and found 13 paths, repeats included. 7 of the lowest paths were then tried in DFT. The record gives one that runs downhill from the gas if there is one, and otherwise the lowest, preferring those without side reactions. Each saddle has a negative curvature in DFT, and was followed down on both sides. A lower path, or another reaction altogether, may exist. Any barrier between the gas and the path's start wasn't searched for in DFT.", "zero_point_terms": "They are harmonic, from the vibrations of 10 atoms at and around the reacting bonds, with all the others held. Each is for r²SCAN+rVV10's own states, and needn't suit a method whose value is between others. None is given for a value whose free molecule isn't wholly among those atoms.", "warnings": "The optimiser's points go through the program's interface for dynamics, which can warn of a trajectory's energy whenever the search jumps to an unrelated structure. A real change of electronic state at a given structure shows against its single point, and is then listed as a doubt."}, "known_errors": ["This sort of step missed our check against measurements. Against 3 measured activation energies of hydrides' and HCl's sticking on Si(001) and Ge(001), with zero-point terms added and the lowest of our mechanisms for each, r²SCAN+rVV10 was off by 0.33 eV on average (98% of their mean size), and too low in each. On the same structures the error was 0.26 eV (77%) in HSE06-D3(BJ), 0.21 eV (62%) in rev-vdW-DF2, 0.19 eV (57%) in RPBE. An apparent activation energy of sticking is only a rough measure of the saddle's energy from the gas.", "In 94 random steps of this kind, a second search with two to four times the tries found a path more than 0.1 eV lower, or one with no barrier, in 6, where barriers averaged 1.0 eV. Six slower ones hadn't ended, and neither search can find a mechanism that wasn't among its routes.", "On our structures, mostly of non-metals, VASP's single points repeated 133 of r²SCAN+rVV10's barriers to 0.008 eV on average (1% of their mean size), and 159 reaction energies to 0.012 eV (1%). A finer k-mesh moved such values by under 0.01 eV on average (under 1%), and by 0.17 eV at most.", "Energies are electronic ones, extrapolated to no smearing, with no zero-point, thermal or entropy terms and no spin–orbit coupling. They hold for this slab and coverage, and the slab's size wasn't varied for this case."], "reacting_bonds": {"site_and_mechanism": "AsHC(CH₃)₃ goes to a surface As atom and H to the other", "bonds_to_form": ["As125–As6", "H139–As4"], "bonds_to_break": ["As125–H139"], "bonds_free_to_break_or_stay": ["As4–As6"]}, "outcome": "Two saddles were found on the path.", "values": [{"quantity": "barrier", "definition": "The energy of saddle 2 less that of the path's start. It's the path's largest rise from a minimum to a later saddle. In ωB97M-V, another of the path's saddles or minima gives a larger value, which is the one given.", "eV": {"r²SCAN+rVV10": 1.47, "HSE06-D3(BJ)": 1.55, "rev-vdW-DF2": 1.27, "RPBE": 1.17, "ωB97M-V": 1.8}, "agreement": "The slab's 4 methods with dispersion span 0.53 eV, or 36% of r²SCAN+rVV10's value.", "zero_point_term_to_add_eV": {"r²SCAN+rVV10": -0.02}}, {"quantity": "saddle's energy from the gas", "definition": "The energy of saddle 2 less that of the reactants apart. It's negative where the saddle lies below the gas's level.", "eV": {"r²SCAN+rVV10": 0.32, "HSE06-D3(BJ)": 0.12, "rev-vdW-DF2": 0.34, "RPBE": 1.1, "ωB97M-V": 0.58}, "agreement": "The slab's 4 methods with dispersion agree on the sign, and span 0.46 eV, or 144% of r²SCAN+rVV10's value. RPBE, without dispersion, has the same sign as r²SCAN+rVV10."}, {"quantity": "reverse barrier", "definition": "The energy of saddle 1 less that of intermediate 1. It's the largest such rise on the way back from the path's end.", "eV": {"r²SCAN+rVV10": 1.05, "HSE06-D3(BJ)": 1.15, "rev-vdW-DF2": 0.98, "RPBE": 0.82, "ωB97M-V": 1.48}, "agreement": "The slab's 4 methods with dispersion span 0.50 eV, or 48% of r²SCAN+rVV10's value.", "zero_point_term_to_add_eV": {"r²SCAN+rVV10": -0.08}}, {"quantity": "adsorption energy", "definition": "The energy of the path's start less that of the reactants apart. It's negative where the gas binds, before it reacts. Only places near the reacting sites were searched.", "eV": {"r²SCAN+rVV10": -1.15, "HSE06-D3(BJ)": -1.43, "rev-vdW-DF2": -0.93, "RPBE": -0.07, "ωB97M-V": -1.2}, "agreement": "The slab's 4 methods with dispersion agree on the sign, and span 0.50 eV, or 43% of r²SCAN+rVV10's value. RPBE, without dispersion, has the same sign as r²SCAN+rVV10."}, {"quantity": "reaction energy", "definition": "The energy of the path's end less that of the reactants apart. It's negative where the step releases energy. The product is the minimum in which this path ends, and may not be the lowest.", "eV": {"r²SCAN+rVV10": -0.17, "HSE06-D3(BJ)": -0.41, "rev-vdW-DF2": -0.05, "RPBE": 0.71, "ωB97M-V": -0.12}, "agreement": "The slab's 4 methods with dispersion agree on the sign, and span 0.36 eV, or 212% of r²SCAN+rVV10's value. RPBE, without dispersion, has the opposite sign to r²SCAN+rVV10."}, {"quantity": "reaction energy to the lowest product found", "definition": "The same equation's energy, to the lowest product of a separate search over sites and conformers, which a learned potential proposed and DFT relaxed. No path to that product was calculated. This case's series take this value. Its route or site, before it relaxed: AsHC(CH₃)₃ goes to a surface As atom and H to the other. In it As4 is bonded to Ga14, As125 and Ga13; As6 is bonded to H139, Ga17 and Ga16; As125 is bonded to H140, C126 and As4; H139 is bonded to As6.", "eV": {"r²SCAN+rVV10": -0.8, "HSE06-D3(BJ)": -1.07, "rev-vdW-DF2": -0.63, "RPBE": 0.25, "ωB97M-V": -0.91}, "agreement": "The slab's 4 methods with dispersion agree on the sign, and span 0.44 eV, or 55% of r²SCAN+rVV10's value. RPBE, without dispersion, has the opposite sign to r²SCAN+rVV10."}], "rate_constants": {"about": "log₁₀ of rates in s⁻¹ over one saddle at one site, by harmonic transition-state theory. Each takes its method's energies, and r²SCAN+rVV10's quantum vibrations of the atoms that the zero-point terms cover, with those under 50 cm⁻¹ raised to that. The spread is that of the methods with dispersion. It isn't the whole error, since tunnelling, other paths, anharmonic motion and the other atoms' entropy are left out. None is given where a barrier is too low for the theory, or from a molecule that the method binds by under 3kT. They haven't been checked against measurements, and aren't rates of growth or etching.", "tables": [{"of": "From the path's start over saddle 2. The molecule can desorb instead, so this doesn't rank gases by how readily they react.", "rates": [{"celsius": 400, "log10_per_second": {"r²SCAN+rVV10": 1.6, "HSE06-D3(BJ)": 1.0, "rev-vdW-DF2": 3.1, "RPBE": null, "ωB97M-V": -0.8}, "spread_in_decades": 3.9}, {"celsius": 550, "log10_per_second": {"r²SCAN+rVV10": 3.6, "HSE06-D3(BJ)": 3.1, "rev-vdW-DF2": 4.8, "RPBE": null, "ωB97M-V": 1.6}, "spread_in_decades": 3.2}, {"celsius": 700, "log10_per_second": {"r²SCAN+rVV10": 4.9, "HSE06-D3(BJ)": 4.5, "rev-vdW-DF2": 6.0, "RPBE": null, "ωB97M-V": 3.3}, "spread_in_decades": 2.7}]}, {"of": "Backwards from intermediate 1 over saddle 1.", "rates": [{"celsius": 400, "log10_per_second": {"r²SCAN+rVV10": 5.6, "HSE06-D3(BJ)": 4.8, "rev-vdW-DF2": 6.1, "RPBE": 7.3, "ωB97M-V": 2.3}, "spread_in_decades": 3.8}, {"celsius": 550, "log10_per_second": {"r²SCAN+rVV10": 6.9, "HSE06-D3(BJ)": 6.3, "rev-vdW-DF2": 7.4, "RPBE": 8.3, "ωB97M-V": 4.3}, "spread_in_decades": 3.1}, {"celsius": 700, "log10_per_second": {"r²SCAN+rVV10": 7.9, "HSE06-D3(BJ)": 7.4, "rev-vdW-DF2": 8.3, "RPBE": 9.0, "ωB97M-V": 5.6}, "spread_in_decades": 2.7}]}]}, "notes": ["Where two minima follow each other on the path, the saddle between them wasn't located. They can differ in conformation or in bonding.", "The first path began above the adsorbed complex, and had its top at +1.62 eV from the reactants apart in r²SCAN+rVV10. So the potential also drove the step's bonds from that complex, and DFT tried the lowest of those paths. This record gives the second path. The first's last energy is +1.17 eV."], "states": {"about": "All of these are r²SCAN+rVV10's, unless a key names another method. An atom's number is its place in the cell, and a bonded neighbour is any atom within about 1.3 times the sum of the covalent radii, which at a saddle can be a mere contact. Energies count from the surface before the step, with any arriving gas far away. An imaginary wavenumber is from DFT's curvature along a direction that the optimiser's model gave, so its size is a lower limit. Stiff vibrations are the harmonic ones above 1300 cm⁻¹, of the atoms around the reacting bonds alone. Bader's charges are left out where their basins were doubtful, and on a slab with covalent bonds between like atoms, where their signs can mislead. Löwdin's are on another scale, and are too positive by the electrons that their orbitals miss, as their mean shows. A slab's gap and edges are those of the whole thin slab at its k-points, surface states and underside included, so they aren't the material's own. Those points omit Γ, so they can overstate even the slab's gap, and serve only to compare states. Where a molecule has no bound empty level, its LUMO is a state of its box. The dipole is the whole cell's, and is positive where its positive end is on top.", "in_order": [{"state": "the surface before the step", "is": "a minimum", "lengths_Å": {"As4–As6": 2.51}, "bonded_neighbours_Å": {"As4": "Ga14 2.39, Ga13 2.52, As6 2.51", "As6": "Ga17 2.39, Ga16 2.52, As4 2.51"}, "loewdin_charges_e": {"As4": -0.03, "As6": -0.03, "mean of all atoms": 0.03}, "gap_eV": {"r²SCAN+rVV10": 1.57, "HSE06-D3(BJ)": 2.01}, "band_edges_from_the_vacuum_eV": {"r²SCAN+rVV10": {"highest_filled": -5.35, "lowest_empty": -3.77}, "HSE06-D3(BJ)": {"highest_filled": -5.56, "lowest_empty": -3.55}}, "dipole_e_Å": -0.84}, {"state": "the arriving gas", "is": "a molecule of AsC₄H₁₁", "lengths_Å": {"As125–H139": 1.52}, "stiff_vibrations_per_cm": [2159, 2173], "bonded_neighbours_Å": {"As125": "H140 1.52, H139 1.52, C126 2.01", "H139": "As125 1.52"}, "loewdin_charges_e": {"As125": 0.2, "H139": 0.0, "mean of all atoms": 0.03}, "homo_lumo_gap_eV": {"r²SCAN+rVV10": 5.76, "HSE06-D3(BJ)": 5.99}}, {"state": "the path's start", "is": "a minimum", "energy_eV": -1.15, "lengths_Å": {"As125–As6": 5.14, "H139–As4": 4.8, "As125–H139": 1.51, "As4–As6": 2.52}, "stiff_vibrations_per_cm": [2212, 2239], "bonded_neighbours_Å": {"As4": "Ga14 2.43, Ga13 2.49, As6 2.52", "As6": "Ga17 2.39, Ga16 2.52, As4 2.52", "As125": "H139 1.51, H140 1.51, C126 1.99, Ga14 2.57", "H139": "As125 1.51"}, "loewdin_charges_e": {"As4": -0.09, "As6": -0.05, "As125": 0.47, "H139": 0.03, "mean of all atoms": 0.03}, "gap_eV": {"r²SCAN+rVV10": 1.6, "HSE06-D3(BJ)": 2.04}, "dipole_e_Å": -0.36, "other_bonds_since_the_reactants": "Ga14–As125 formed"}, {"state": "saddle 1", "is": "a saddle", "energy_eV": -0.04, "lengths_Å": {"As125–As6": 4.29, "H139–As4": 1.79, "As125–H139": 1.84, "As4–As6": 2.49}, "angles_deg": {"H139–As125–As6": 40, "As4–As6–As125": 48, "As125–H139–As4": 124, "As6–As4–H139": 92}, "imaginary_wavenumber_per_cm": 663, "stiff_vibrations_per_cm": [2182], "bonded_neighbours_Å": {"As4": "H139 1.79, Ga14 2.48, Ga13 2.51, As6 2.49", "As6": "Ga17 2.39, Ga16 2.52, As4 2.49", "As125": "H140 1.51, H139 1.84, C126 2.03, Ga14 2.48", "H139": "As4 1.79, As125 1.84"}, "loewdin_charges_e": {"As4": -0.01, "As6": -0.05, "As125": 0.23, "H139": 0.06, "mean of all atoms": 0.03}, "gap_eV": {"r²SCAN+rVV10": 1.54, "HSE06-D3(BJ)": 1.98}, "dipole_e_Å": -0.46, "other_bonds_since_the_reactants": "Ga14–As125 formed"}, {"state": "intermediate 1", "is": "a minimum", "energy_eV": -1.09, "lengths_Å": {"As125–As6": 5.54, "H139–As4": 1.51, "As125–H139": 4.43, "As4–As6": 2.49}, "stiff_vibrations_per_cm": [2114, 2186], "bonded_neighbours_Å": {"As4": "H139 1.51, As6 2.49, Ga14 2.51, Ga13 2.51", "As6": "Ga17 2.40, Ga16 2.52, As4 2.49", "As125": "H140 1.53, C126 2.02, Ga14 2.43", "H139": "As4 1.51"}, "loewdin_charges_e": {"As4": 0.15, "As6": -0.05, "As125": 0.13, "H139": 0.04, "mean of all atoms": 0.03}, "gap_eV": {"r²SCAN+rVV10": 1.57, "HSE06-D3(BJ)": 2.01}, "dipole_e_Å": -0.5, "other_bonds_since_the_reactants": "Ga14–As125 formed"}, {"state": "intermediate 2", "is": "a minimum", "energy_eV": -0.79, "lengths_Å": {"As125–As6": 4.24, "H139–As4": 1.51, "As125–H139": 3.33, "As4–As6": 2.48}, "other_bonds_since_the_reactants": "Ga14–As125 formed"}, {"state": "saddle 2", "is": "a saddle", "energy_eV": 0.32, "lengths_Å": {"As125–As6": 2.91, "H139–As4": 1.51, "As125–H139": 3.23, "As4–As6": 2.45}, "angles_deg": {"H139–As125–As6": 59, "As4–As6–As125": 72, "As125–H139–As4": 75, "As6–As4–H139": 97}, "imaginary_wavenumber_per_cm": 117, "stiff_vibrations_per_cm": [2166, 2183], "bonded_neighbours_Å": {"As4": "H139 1.51, As6 2.45, Ga14 2.46, Ga13 2.49", "As6": "Ga17 2.40, As4 2.45, As125 2.91", "As125": "H140 1.52, C126 2.03, Ga14 2.49, As6 2.91", "H139": "As4 1.51"}, "loewdin_charges_e": {"As4": 0.16, "As6": 0.07, "As125": 0.23, "H139": 0.04, "mean of all atoms": 0.03}, "gap_eV": {"r²SCAN+rVV10": 1.3, "HSE06-D3(BJ)": 1.69}, "dipole_e_Å": -0.32, "other_bonds_since_the_reactants": "Ga14–As125 and Ga16–Ga17 formed, and As6–Ga16 parted"}, {"state": "the path's end", "is": "a minimum", "energy_eV": -0.17, "lengths_Å": {"As125–As6": 2.45, "H139–As4": 1.51, "As125–H139": 3.36, "As4–As6": 2.47}, "stiff_vibrations_per_cm": [2170, 2174], "bonded_neighbours_Å": {"As4": "H139 1.51, Ga14 2.45, Ga13 2.53, As6 2.47", "As6": "As125 2.45, As4 2.47, Ga17 2.59", "As125": "H140 1.52, C126 2.02, As6 2.45, Ga14 2.59", "H139": "As4 1.51"}, "loewdin_charges_e": {"As4": 0.15, "As6": -0.02, "As125": 0.39, "H139": 0.04, "mean of all atoms": 0.03}, "gap_eV": {"r²SCAN+rVV10": 1.45, "HSE06-D3(BJ)": 1.87}, "dipole_e_Å": -0.14, "other_bonds_since_the_reactants": "Ga14–As125 and Ga16–Ga17 formed, and As6–Ga16 parted"}]}, "structures": {"about": "Positions in Å of the reacting groups and the atoms that hold them, with the vacuum along +z. The slab is periodic in its plane, so two bonded atoms may be printed a cell apart. The minima and saddles are r²SCAN+rVV10's.", "the path's start": "As4 8.03 6.70 15.61; As6 8.01 9.22 15.62; Ga13 6.10 6.19 14.12; Ga14 9.75 6.14 13.98; Ga16 6.07 9.78 14.11; Ga17 9.45 9.83 13.81; As125 12.04 6.06 15.15; C126 12.58 7.28 16.63; C127 14.09 7.23 16.78; H128 14.59 7.59 15.88; H129 14.44 6.22 17.00; H130 14.39 7.87 17.62; C131 12.11 8.69 16.26; H132 11.02 8.74 16.17; H133 12.56 9.04 15.33; H134 12.41 9.38 17.05; C135 11.86 6.79 17.88; H136 12.08 7.47 18.71; H137 12.20 5.79 18.17; H138 10.78 6.77 17.75; H139 12.40 4.72 15.73; H140 13.18 6.19 14.18", "saddle 1": "As4 7.94 6.77 15.42; As6 8.02 9.26 15.61; Ga13 5.92 6.15 14.08; Ga14 9.89 6.16 14.01; Ga16 6.06 9.77 14.11; Ga17 9.48 9.85 13.81; As125 11.00 6.22 16.23; C126 12.92 6.66 16.70; C127 13.83 5.92 15.71; H128 13.64 6.23 14.68; H129 13.71 4.84 15.77; H130 14.87 6.16 15.94; C131 13.06 8.17 16.57; H132 12.40 8.69 17.26; H133 12.85 8.51 15.55; H134 14.09 8.46 16.80; C135 13.17 6.20 18.13; H136 14.19 6.45 18.41; H137 13.05 5.12 18.23; H138 12.49 6.69 18.83; H139 9.24 6.56 16.64; H140 10.98 4.74 16.53", "saddle 2": "As4 7.98 6.57 15.16; As6 8.71 8.74 16.03; Ga13 5.86 6.17 13.94; Ga14 10.10 6.07 14.01; Ga16 6.38 9.84 14.08; Ga17 9.17 9.74 13.89; As125 10.98 6.94 16.17; C126 12.94 6.95 16.72; C127 13.70 6.03 15.78; H128 13.64 6.37 14.74; H129 13.34 5.00 15.83; H130 14.76 6.03 16.06; C131 13.42 8.40 16.61; H132 12.87 9.05 17.29; H133 13.31 8.78 15.59; H134 14.48 8.44 16.86; C135 13.01 6.47 18.16; H136 14.05 6.52 18.50; H137 12.68 5.43 18.25; H138 12.41 7.08 18.83; H139 7.96 5.85 16.49; H140 10.52 5.77 17.02", "the path's end": "As4 8.05 6.43 15.28; As6 9.14 8.38 16.33; Ga13 5.90 6.17 13.97; Ga14 9.98 6.03 13.81; Ga16 6.37 9.88 13.95; Ga17 8.91 9.68 14.11; As125 11.09 6.95 15.96; C126 12.73 7.78 16.80; C127 13.93 6.97 16.32; H128 14.05 7.03 15.23; H129 13.86 5.92 16.60; H130 14.84 7.38 16.78; C131 12.79 9.23 16.34; H132 11.95 9.81 16.73; H133 12.81 9.32 15.25; H134 13.71 9.69 16.71; C135 12.57 7.68 18.31; H136 13.43 8.17 18.78; H137 12.54 6.65 18.65; H138 11.67 8.19 18.65; H139 8.13 5.45 16.42; H140 10.81 5.89 17.00"}, "run_times": ["relaxations with the learned potential PET-MAD and D3(BJ) (124 atoms): 31 s on 8 vCPUs (AMD EPYC).", "search for the step's paths with the learned potential PET-MAD and D3(BJ) (140 atoms): 2,455 s on 16 vCPUs (Intel Xeon).", "r²SCAN+rVV10 relaxation in our DFT code, with the learned potential PET-MAD choosing the steps, 6 runs (124 to 140 atoms): 123 to 906 s each on 16 vCPUs (AMD EPYC, Intel Xeon).", "r²SCAN+rVV10 single point in our DFT code, with a search for lower electronic states, 15 runs (124 to 140 atoms): 259 to 1,203 s each on 16 vCPUs (AMD EPYC, AMD EPYC 9755, Intel Xeon, Intel Xeon 6975P-C).", "r²SCAN+rVV10 relaxation of a molecule in our DFT code, with the learned potential PET-MAD choosing the steps (16 atoms): 36 s on 8 vCPUs (AMD EPYC).", "r²SCAN+rVV10 single point of a molecule in our DFT code, with a search for lower electronic states (16 atoms): 24 s on 8 vCPUs (AMD EPYC).", "r²SCAN+rVV10 search for saddles and their ends in our DFT code, with the learned potential PET-MAD choosing the steps, 2 runs (140 atoms): 4,140 to 6,453 s each on 16 vCPUs (AMD EPYC, AMD EPYC 9755).", "rev-vdW-DF2 single point of a molecule in our DFT code, with a search for lower electronic states (16 atoms): 18 s on 8 vCPUs (AMD EPYC).", "RPBE single point of a molecule in our DFT code, with a search for lower electronic states (16 atoms): 15 s on 8 vCPUs (AMD EPYC).", "HSE06-D3(BJ) single point of a molecule in our DFT code, with a search for lower electronic states (16 atoms): 27 s on 8 vCPUs (AMD EPYC).", "rev-vdW-DF2 single point in our DFT code, with a search for lower electronic states, 3 runs (124 to 140 atoms): 260 to 497 s each on 16 vCPUs (AMD EPYC, AMD EPYC 9755).", "RPBE single point in our DFT code, with a search for lower electronic states, 3 runs (124 to 140 atoms): 142 to 402 s each on 16 vCPUs (AMD EPYC, AMD EPYC 9755, Intel Xeon).", "a run of our DFT code that needed more memory, 2 runs (124 atoms): 432 to 1,515 s each on 16 vCPUs (AMD EPYC, Intel Xeon).", "HSE06-D3(BJ) single point in our DFT code, with a search for lower electronic states (124 atoms): 2,508 s on 32 vCPUs (Intel Xeon).", "rev-vdW-DF2 single points on 3 structures in our DFT code, with a search for lower electronic states (140 atoms): 606 s on 16 vCPUs (AMD EPYC).", "RPBE single points on 3 structures in our DFT code, with a search for lower electronic states (140 atoms): 680 s on 16 vCPUs (AMD EPYC).", "HSE06-D3(BJ) single points on 3 structures in our DFT code, with a search for lower electronic states (140 atoms): 134 s on one H100.", "r²SCAN+rVV10 force constants by finite differences in our DFT code, 9 runs (124 to 140 atoms): 1,491 to 3,926 s each on 16 vCPUs (AMD EPYC, AMD EPYC 9755, Intel Xeon, Intel Xeon 6975P-C).", "r²SCAN+rVV10 force constants by finite differences in our DFT code (16 atoms): 74 s on 8 vCPUs (AMD EPYC).", "search for paths from the adsorbed complex with the learned potential PET-MAD and D3(BJ) (140 atoms): 1,757 s on 8 vCPUs (AMD EPYC).", "r²SCAN+rVV10 search for a saddle in our DFT code, with the learned potential PET-MAD choosing the steps (140 atoms): 550 s on 16 vCPUs (AMD EPYC 9755).", "ωB97M-V single point of a molecule in our DFT code, with a search for lower electronic states (16 atoms): 60 s on 8 vCPUs (AMD EPYC).", "ωB97M-V single point in our DFT code, with a search for lower electronic states (124 atoms): 3,256 s on 32 vCPUs (AMD EPYC).", "rev-vdW-DF2 single points on 4 structures in our DFT code, with a search for lower electronic states (140 atoms): 2,836 s on 16 vCPUs (AMD EPYC 9755).", "RPBE single points on 4 structures in our DFT code, with a search for lower electronic states (140 atoms): 1,450 s on 16 vCPUs (AMD EPYC 9755).", "HSE06-D3(BJ) single points on 4 structures in our DFT code, with a search for lower electronic states (140 atoms): 161 s on one H100.", "ωB97M-V single points on 4 structures in our DFT code, with a search for lower electronic states (140 atoms): 520 s on one H100.", "HSE06-D3(BJ) single point in our DFT code, with a search for lower electronic states, 2 runs (140 atoms): 41 to 52 s each on one H100.", "ωB97M-V single point in our DFT code, with a search for lower electronic states, 2 runs (140 atoms): 128 to 129 s each on one H100.", "search for the lowest product with the learned potential PET-MAD and D3(BJ) (140 atoms): 769 s on 16 vCPUs (AMD EPYC)."]}